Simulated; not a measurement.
{"material": "amorphous Sn₈₀Si₂₀ oxide", "family": "amorphous oxide semiconductors", "design": {"base": "Sn", "second": "Si", "second_percent": 20, "third": null, "third_percent": 0, "fourth": null, "fourth_percent": 0}, "nominal_atomic_percent": {"O": 66.67, "Si": 6.67, "Sn": 26.67}, "method": "One cell of this glass, which learned potentials quenched from the melt and DFT then relaxed. One cell's values scatter about the glass's. Springs kept the hot anions from pairing. So fast a quench leaves more disorder than a real glass has, and the composition may really crystallise or unmix. VASP then calculated the cells in r²SCAN+rVV10 at one k-point, without spin. A cell counts as relaxed if no force is over 0.15 eV/Å. A learned potential proposes how the ions follow a strain or a field, and directions in which it slides are pinned. That can leave one cell's modulus a fifth too high. The moduli are Voigt's averages, an upper bound. Neighbours are counted within 1.32 times the cation's usual distance to its three nearest anions, and their means are over the cations. The mean bond length averages each kind of bond's median. The formation energy is from the elements' crystals and molecules, whose runs had their own cutoff and k-meshes, with no correction. The electrons' responses are plain r²SCAN's. ε∞ is from our DFT code, by perturbation theory on a 3×3×3 mesh, with the cells as VASP had relaxed them. The ions' part of κ is VASP's, with Born charges from a finite field at one k-point. The spectrum is VASP's, of independent electrons on a 3×3×3 mesh, with the empty bands raised by HSE06's shift. Tauc's line is fitted where α is 30,000 to 200,000 per cm, and no gap is given where it ends well below the cells' lowest transitions. The index is at 633 nm, from our DFT code's ε∞, with that spectrum's dispersion.", "check_against_measurements": {"summary": "Against measurements on dense films and bulk glasses of oxides and oxynitrides, this method's mean error, and its root-mean-square error in a change, were: density 1% low and 5% (45 cases); Young's modulus 18% low and 21% (29 cases); index 1% high and 3% (34 cases); dielectric constant κ 3% low and 37% (76 cases); Tauc gap 13% low and 23% (31 cases, and 1 with no value). Over amorphous materials of all sorts, they were 1% high and 2% for 50 bond lengths, and 1% high and 13% for 53 coordination numbers. No formation energy or thermal conductivity was compared. Those cases had ε∞ from VASP's finite field at one k-point, so the index and κ with our DFT code's ε∞ haven't been compared with measurements.", "properties": {"density": {"bar": "met", "least_change_taken_as_resolved": "12%"}, "Young's modulus": {"bar": "missed, with an error in a change of 21% (23% among films), against a bar of 11% and 64% for predicting no change", "least_change_taken_as_resolved": "26%"}, "refractive index": {"bar": "missed, with an error in a change of 4.1% among films, against a bar of 3.5% and 19% for predicting no change", "least_change_taken_as_resolved": "7%"}, "dielectric constant κ": {"bar": "missed, with an error in a change of 37% (45% among films), against a bar of 15% and 90% for predicting no change", "least_change_taken_as_resolved": "57%"}, "mean bond length": {"bar": "missed, with an error in a change of 2.7% among films, against a bar of 2% and 22% for predicting no change", "least_change_taken_as_resolved": "4%"}, "mean coordination number": {"bar": "missed, with an error in a change of 13% (15% among films), against a bar of 10% and 69% for predicting no change", "least_change_taken_as_resolved": "17%"}}}, "atoms_in_the_cell": {"O": 68, "Si": 7, "Sn": 27}, "density_g_per_cm3": 5.562, "youngs_modulus_gpa": 111.458, "mean_coordination": 5.353, "mean_bond_length_angstrom": 1.999, "formation_energy_ev_per_atom": -1.948, "static_dielectric_constant": 11.75, "refractive_index": 1.965, "bulk_modulus_gpa": 84.269, "shear_modulus_gpa": 43.553, "electronic_dielectric_constant": 3.719, "hse06_gap_between_levels_at_gamma_ev": 2.959, "failures": [], "structure_from_the_learned_potential": {"cubic_cell_side_angstrom": 11.055, "positions_angstrom": {"O": [[6.405, 7.348, 9.046], [10.678, 7.315, 0.203], [9.08, 5.579, 4.933], [7.446, 5.785, 7.273], [9.385, 1.656, 0.494], [8.333, 7.866, 10.399], [2.98, 5.346, 4.868], [0.595, 6.16, 4.895], [0.175, 3.39, 4.607], [6.919, 9.054, 4.587], [4.848, 6.831, 3.626], [10.085, 4.709, 1.809], [4.838, 3.49, 3.042], [4.671, 2.009, 8.083], [2.716, 8.482, 4.327], [1.15, 2.666, 0.825], [10.75, 1.484, 2.928], [6.527, 2.702, 1.149], [1.012, 4.444, 7.661], [8.929, 10.704, 3.971], [5.19, 7.777, 6.568], [2.895, 2.926, 5.621], [3.833, 6.401, 9.067], [10.175, 8.462, 8.742], [8.135, 10.396, 10.186], [8.799, 2.324, 5.207], [7.837, 8.725, 7.307], [1.071, 1.188, 6.093], [2.228, 8.179, 10.253], [9.978, 10.988, 6.444], [6.78, 2.005, 9.608], [9.627, 3.708, 7.357], [2.878, 7.033, 1.733], [10.248, 7.136, 6.768], [9.994, 5.836, 8.962], [2.811, 0.153, 7.721], [5.82, 4.342, 9.185], [2.87, 0.145, 4.131], [1.401, 6.936, 8.185], [9.649, 8.179, 4.588], [10.679, 3.71, 9.877], [3.235, 10.908, 10.637], [8.46, 9.216, 1.835], [2.43, 9.734, 2.022], [11.014, 9.766, 1.015], [4.456, 5.064, 0.752], [6.686, 6.291, 1.081], [8.2, 4.711, 10.503], [1.301, 1.73, 8.988], [6.988, 2.849, 7.186], [5.587, 10.089, 9.121], [6.392, 10.781, 0.939], [0.531, 10.147, 3.964], [6.705, 3.791, 4.833], [4.564, 10.187, 5.893], [1.86, 4.629, 2.407], [10.768, 10.945, 9.571], [3.646, 2.912, 10.489], [0.55, 7.709, 2.718], [6.627, 1.208, 3.302], [4.324, 1.271, 1.877], [4.97, 1.823, 5.307], [4.996, 8.577, 0.516], [1.725, 5.554, 10.481], [5.097, 9.662, 2.919], [0.967, 9.251, 7.066], [4.711, 4.656, 6.783], [7.15, 11.043, 6.405]], "Si": [[0.287, 7.97, 7.712], [10.615, 4.394, 8.38], [2.35, 6.729, 9.493], [10.136, 6.721, 5.188], [6.008, 2.841, 8.482], [5.523, 2.176, 2.406], [2.103, 9.898, 3.653]], "Sn": [[6.59, 8.937, 10.401], [3.301, 1.33, 9.366], [7.579, 1.111, 0.018], [8.187, 4.256, 6.118], [9.928, 5.446, 0.013], [2.101, 6.543, 3.528], [5.366, 6.103, 7.858], [1.477, 4.296, 5.777], [10.165, 9.271, 2.882], [8.59, 9.697, 5.735], [0.218, 3.349, 2.556], [11.035, 1.771, 10.492], [4.204, 10.473, 1.221], [10.502, 1.253, 4.869], [7.072, 10.227, 2.903], [8.42, 7.106, 8.449], [4.621, 3.913, 4.983], [6.372, 4.555, 0.116], [6.917, 1.707, 5.387], [2.649, 4.156, 0.54], [3.281, 0.909, 5.903], [4.907, 6.861, 1.645], [4.834, 8.54, 4.663], [0.678, 0.06, 7.722], [5.888, 9.606, 7.283], [1.367, 8.197, 0.931], [9.796, 9.293, 10.546]]}}, "structure_relaxed_by_dft": {"cubic_cell_side_angstrom": 11.026, "positions_angstrom": {"O": [[6.392, 7.283, 9.063], [10.672, 7.327, 0.199], [9.022, 5.568, 4.87], [7.433, 5.762, 7.247], [9.348, 1.662, 0.464], [8.331, 7.823, 10.381], [2.979, 5.359, 4.865], [0.584, 6.159, 4.904], [0.171, 3.41, 4.611], [6.908, 9.009, 4.587], [4.878, 6.79, 3.657], [10.04, 4.718, 1.806], [4.831, 3.513, 3.001], [4.6, 2.017, 7.992], [2.71, 8.455, 4.325], [1.145, 2.67, 0.84], [10.719, 1.502, 2.919], [6.519, 2.699, 1.126], [1.08, 4.42, 7.686], [8.899, 10.684, 3.953], [5.179, 7.742, 6.576], [2.883, 2.926, 5.569], [3.809, 6.351, 9.018], [10.15, 8.454, 8.705], [8.112, 10.358, 10.149], [8.786, 2.318, 5.187], [7.81, 8.696, 7.309], [1.07, 1.198, 6.084], [2.223, 8.166, 10.206], [9.939, 10.968, 6.448], [6.609, 1.898, 9.572], [9.675, 3.761, 7.262], [2.891, 7.045, 1.753], [10.174, 7.095, 6.758], [9.996, 5.826, 8.949], [2.805, 0.11, 7.706], [5.807, 4.32, 9.152], [2.874, 0.146, 4.156], [1.395, 6.921, 8.135], [9.624, 8.168, 4.588], [10.633, 3.677, 9.844], [3.216, 10.877, 10.629], [8.408, 9.128, 1.854], [2.415, 9.73, 2.029], [10.971, 9.768, 1.026], [4.443, 5.069, 0.73], [6.704, 6.253, 1.136], [8.172, 4.731, 10.44], [1.31, 1.731, 8.953], [6.994, 2.825, 7.178], [5.551, 10.041, 9.12], [6.38, 10.76, 0.944], [0.518, 10.128, 3.962], [6.689, 3.795, 4.803], [4.553, 10.158, 5.894], [1.843, 4.656, 2.398], [10.765, 10.903, 9.553], [3.641, 2.898, 10.451], [0.538, 7.687, 2.708], [6.622, 1.214, 3.281], [4.3, 1.274, 1.89], [4.963, 1.827, 5.256], [4.992, 8.536, 0.534], [1.701, 5.545, 10.456], [5.084, 9.624, 2.93], [0.941, 9.217, 6.981], [4.735, 4.613, 6.758], [7.128, 11.012, 6.387]], "Si": [[0.272, 7.946, 7.665], [10.627, 4.39, 8.363], [2.333, 6.709, 9.452], [10.083, 6.695, 5.166], [5.952, 2.825, 8.43], [5.515, 2.182, 2.389], [2.096, 9.884, 3.665]], "Sn": [[6.578, 8.884, 10.387], [3.298, 1.307, 9.335], [7.55, 1.108, 11.016], [8.17, 4.248, 6.08], [9.897, 5.463, 0.011], [2.075, 6.534, 3.523], [5.362, 6.07, 7.839], [1.481, 4.297, 5.786], [10.13, 9.234, 2.874], [8.569, 9.669, 5.735], [0.21, 3.371, 2.57], [0.003, 1.76, 10.469], [4.198, 10.448, 1.236], [10.481, 1.248, 4.857], [7.052, 10.198, 2.906], [8.408, 7.07, 8.425], [4.613, 3.923, 4.94], [6.357, 4.55, 0.115], [6.904, 1.706, 5.37], [2.642, 4.146, 0.529], [3.293, 0.932, 5.914], [4.919, 6.833, 1.678], [4.824, 8.505, 4.677], [0.68, 0.042, 7.692], [5.872, 9.581, 7.28], [1.382, 8.202, 0.928], [9.78, 9.265, 10.512]]}}, "run_times": ["r²SCAN response to a field in our DFT code, 4 runs (99 to 102 atoms): 28 to 32 s each on one H100."]}